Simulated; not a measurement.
{"material": "amorphous B₆₀N₃₂Si₈ at 2.116 g/cm³", "family": "covalent amorphous films", "design": {"base": "B", "second": "Si", "second_percent": 8, "third": "N", "third_percent": 32, "fourth": null, "fourth_percent": 0, "packing": 70}, "nominal_atomic_percent": {"B": 60.0, "N": 32.0, "Si": 8.0}, "method": "One cell of this glass, which learned potentials quenched from the melt and DFT then relaxed. One cell's values scatter about the glass's. Springs hindered gas molecules from forming while it was hot, and where there is Si they also hinder any O from bonding to C or H. The density is an input. So fast a quench leaves far more dangling bonds than a real film has, and the composition may really crystallise or unmix. VASP then calculated the cells in r²SCAN+rVV10 at one k-point, without spin. A cell counts as relaxed if no force is over 0.15 eV/Å. A learned potential proposes how the ions follow a strain or a field, and directions in which it slides are pinned. That can leave one cell's modulus a fifth too high. The moduli are Voigt's averages, an upper bound. Neighbours are counted within 0.4 Å of the sum of their covalent radii but not across four-membered rings, and their means are over the atoms other than hydrogen. The mean bond length averages each kind of bond's median, and leaves out bonds to hydrogen. The formation energy is from the elements' crystals and molecules, whose runs had their own cutoff and k-meshes, with no correction. The electrons' responses are plain r²SCAN's. The spectrum is of independent electrons on a finer mesh, with the empty bands raised by HSE06's shift. The index is at 633 nm, from ε∞ in a finite field, with that spectrum's dispersion. A defect's absorption can pull a cell's index below √ε∞.", "check_against_measurements": {"summary": "Against measurements on deposited films, at their measured densities, this method's mean error, and its root-mean-square error in a change, were: Young's modulus 15% high and 31% (9 cases, and 4 with no value); index 31% high and 76% (10 cases, and 7 with no value); dielectric constant κ 4% low and 23% (13 cases, and 1 with no value). Over amorphous materials of all sorts, they were 1% high and 2% for 50 bond lengths, and 1% high and 13% for 53 coordination numbers. The index did no better than predicting no change. No formation energy or thermal conductivity was compared.", "properties": {"Young's modulus": {"bar": "missed, with an error in a change of 31%, against a bar of 22% and 143% for predicting no change", "least_change_taken_as_resolved": "37%"}, "dielectric constant κ": {"bar": "missed, with an error in a change of 23%, against a bar of 15% and 40% for predicting no change", "least_change_taken_as_resolved": "27%"}, "mean bond length": {"bar": "missed, with an error in a change of 2.7% among films, against a bar of 2% and 22% for predicting no change", "least_change_taken_as_resolved": "4%"}, "mean coordination number": {"bar": "missed, with an error in a change of 13% (15% among films), against a bar of 10% and 69% for predicting no change", "least_change_taken_as_resolved": "17%"}}, "failed": {"refractive index": "an error in a change of 76%, against a bar of 3.5% and 18% for predicting no change"}}, "atoms_in_the_cell": {"B": 60, "N": 32, "Si": 8}, "density_g_per_cm3": 2.116, "youngs_modulus_gpa": 171.958, "mean_coordination": 3.56, "mean_bond_length_angstrom": 1.664, "formation_energy_ev_per_atom": -0.406, "pressure_gpa": -6.219, "bulk_modulus_gpa": 102.75, "shear_modulus_gpa": 70.412, "hse06_gap_between_levels_at_gamma_ev": 0.339, "failures": ["It gave no response to a field. Its gap in r²SCAN is under 0.25 eV, which is too narrow for a finite field."], "structure_from_the_learned_potential": {"cubic_cell_side_angstrom": 10.122, "positions_angstrom": {"B": [[9.464, 3.958, 7.726], [9.81, 6.891, 2.516], [8.44, 7.368, 3.246], [2.31, 0.55, 2.804], [4.243, 4.227, 0.181], [2.991, 6.991, 6.644], [5.63, 1.094, 7.744], [0.865, 8.341, 6.099], [4.343, 3.176, 8.08], [8.635, 8.554, 5.176], [7.927, 1.348, 9.191], [1.142, 2.6, 5.63], [4.916, 5.324, 6.652], [7.785, 4.492, 2.778], [3.214, 5.345, 8.424], [1.205, 8.879, 9.089], [6.652, 0.895, 5.069], [8.678, 10.053, 1.644], [3.06, 2.362, 4.546], [9.88, 7.199, 0.819], [8.893, 6.507, 9.591], [1.0, 0.988, 1.693], [2.279, 0.097, 8.897], [1.392, 7.657, 0.213], [7.193, 4.362, 7.388], [9.742, 5.338, 5.662], [5.48, 8.3, 5.826], [2.989, 1.572, 7.069], [8.592, 2.461, 5.982], [1.427, 7.161, 8.608], [4.288, 6.86, 4.619], [9.981, 6.427, 8.142], [9.559, 9.284, 8.854], [7.542, 2.63, 1.286], [5.839, 5.39, 0.653], [2.933, 7.935, 4.48], [6.489, 7.328, 4.836], [7.113, 5.837, 5.437], [0.304, 8.17, 7.697], [8.055, 1.919, 3.427], [5.293, 3.938, 1.552], [3.066, 9.465, 10.015], [6.13, 5.149, 2.481], [1.619, 4.015, 4.799], [1.807, 5.226, 0.383], [1.31, 3.488, 1.564], [5.254, 6.211, 3.451], [5.731, 2.331, 9.867], [6.036, 0.047, 6.48], [0.157, 8.899, 0.368], [9.805, 2.606, 10.091], [8.722, 5.696, 3.43], [6.617, 8.829, 1.615], [0.587, 6.169, 9.798], [2.643, 8.941, 3.12], [1.781, 4.894, 2.082], [0.624, 5.52, 3.247], [8.707, 7.809, 8.322], [6.652, 10.112, 2.782], [8.708, 8.241, 10.084]], "N": [[7.686, 8.11, 4.123], [3.283, 1.227, 3.675], [6.142, 2.737, 1.05], [1.927, 1.117, 8.003], [7.782, 1.825, 4.895], [8.414, 2.195, 0.187], [6.341, 5.033, 6.4], [4.707, 9.463, 5.863], [2.603, 6.547, 7.93], [4.111, 4.539, 7.571], [7.85, 9.037, 0.921], [6.475, 1.472, 8.92], [4.587, 3.089, 9.47], [0.758, 5.174, 4.68], [0.003, 9.992, 1.432], [8.507, 5.584, 4.97], [4.407, 1.867, 7.424], [8.21, 3.39, 7.029], [10.05, 2.097, 6.204], [10.08, 8.645, 4.98], [4.238, 6.48, 6.064], [3.017, 4.93, 9.81], [7.95, 0.665, 2.642], [0.03, 3.123, 8.76], [9.879, 5.237, 7.169], [5.869, 0.406, 3.879], [2.449, 1.983, 5.836], [9.089, 0.589, 8.518], [2.223, 7.888, 5.776], [8.063, 3.099, 2.606], [0.727, 2.344, 1.055], [3.004, 3.771, 4.263]], "Si": [[0.699, 8.375, 3.416], [0.233, 1.592, 7.858], [3.703, 4.624, 2.888], [7.283, 5.276, 9.398], [4.241, 9.981, 4.245], [7.459, 8.548, 6.809], [5.372, 7.145, 1.558], [3.156, 8.11, 1.297]]}}, "structure_relaxed_by_dft": {"cubic_cell_side_angstrom": 10.122, "positions_angstrom": {"B": [[9.466, 3.953, 7.738], [9.821, 6.913, 2.497], [8.437, 7.446, 3.174], [2.349, 0.498, 2.89], [4.155, 4.161, 0.126], [3.036, 7.126, 6.664], [5.636, 1.076, 7.753], [0.87, 8.375, 6.031], [4.399, 3.227, 7.982], [8.653, 8.639, 5.143], [7.901, 1.357, 9.221], [1.11, 2.637, 5.696], [5.001, 5.46, 6.69], [7.754, 4.561, 2.758], [3.226, 5.379, 8.364], [1.204, 8.873, 9.104], [6.662, 0.885, 5.117], [8.685, 10.034, 1.718], [3.007, 2.351, 4.611], [9.89, 7.163, 0.814], [8.895, 6.52, 9.581], [0.993, 0.95, 1.773], [2.334, 0.009, 8.847], [1.406, 7.595, 0.21], [7.212, 4.393, 7.382], [9.722, 5.35, 5.63], [5.29, 8.083, 5.865], [3.008, 1.591, 7.092], [8.581, 2.459, 6.011], [1.435, 7.177, 8.593], [4.414, 6.891, 4.62], [9.989, 6.444, 8.102], [9.564, 9.288, 8.874], [7.446, 2.628, 1.319], [5.922, 5.316, 0.748], [3.01, 7.907, 4.439], [6.534, 7.426, 4.792], [7.127, 5.826, 5.341], [0.302, 8.18, 7.663], [8.029, 1.958, 3.454], [5.13, 3.899, 1.553], [3.238, 9.366, 9.907], [6.053, 5.234, 2.467], [1.554, 4.023, 4.8], [1.734, 5.138, 0.258], [1.288, 3.418, 1.542], [5.604, 6.153, 3.791], [5.709, 2.334, 9.859], [6.014, 0.022, 6.494], [0.211, 8.862, 0.409], [9.755, 2.577, 10.119], [8.753, 5.75, 3.375], [6.656, 8.828, 1.653], [0.57, 6.148, 9.74], [2.662, 8.899, 3.096], [1.646, 4.861, 2.004], [0.531, 5.502, 3.208], [8.73, 7.812, 8.298], [6.662, 0.013, 2.812], [8.734, 8.248, 10.106]], "N": [[7.699, 8.176, 4.111], [3.247, 1.169, 3.808], [6.036, 2.682, 1.095], [1.955, 1.084, 8.036], [7.776, 1.84, 4.921], [8.355, 2.235, 0.219], [6.397, 5.117, 6.41], [4.695, 9.418, 5.946], [2.64, 6.613, 7.916], [4.144, 4.612, 7.482], [7.877, 9.044, 0.94], [6.461, 1.462, 8.933], [4.645, 3.148, 9.368], [0.732, 5.183, 4.654], [0.06, 9.885, 1.604], [8.499, 5.591, 4.919], [4.427, 1.887, 7.373], [8.207, 3.403, 7.044], [10.034, 2.073, 6.244], [10.102, 8.75, 4.917], [4.44, 6.777, 6.229], [2.994, 4.901, 9.721], [7.964, 0.697, 2.664], [0.027, 3.111, 8.799], [9.862, 5.244, 7.15], [5.876, 0.441, 3.91], [2.421, 2.057, 5.908], [9.084, 0.589, 8.567], [2.245, 7.894, 5.715], [7.966, 3.147, 2.63], [0.701, 2.238, 1.07], [2.89, 3.712, 4.191]], "Si": [[0.635, 8.465, 3.282], [0.238, 1.581, 7.891], [3.399, 4.228, 2.608], [7.291, 5.254, 9.426], [4.283, 9.973, 4.335], [7.483, 8.598, 6.797], [5.467, 7.132, 1.52], [3.168, 8.034, 1.265]]}}, "run_times": ["melt and quenches on learned NEPs in LAMMPS, and an anneal on PET-MAD-S 1.6, 6 runs (100 atoms): 2,876 to 5,969 s each on 4 vCPUs (AMD EPYC, Intel Xeon).", "r²SCAN+rVV10 relaxation in VASP, 4 runs (100 atoms): 444 to 1,434 s each on 16 vCPUs (AMD EPYC, Intel Xeon).", "r²SCAN response to a field in VASP, 3 runs (100 atoms): 1,448 to 3,597 s each on 16 vCPUs (AMD EPYC).", "a step, with no result, 4 runs: 340 to 7,291 s each on 16 vCPUs (AMD EPYC, Intel Xeon).", "r²SCAN+rVV10 elastic constants in VASP, 3 runs (100 atoms): 669 to 1,071 s each on 16 vCPUs (AMD EPYC, Intel Xeon).", "HSE06 levels in VASP, 4 runs (100 atoms): 78 to 95 s each on 16 vCPUs (AMD EPYC, Intel Xeon).", "r²SCAN optical spectrum in VASP, 4 runs (100 atoms): 233 to 400 s each on 16 vCPUs (AMD EPYC, Intel Xeon).", "r²SCAN response to a field in VASP, with no result: 59 s on 16 vCPUs (Intel Xeon).", "r²SCAN+rVV10 elastic constants in VASP, with no result: 235 s on 16 vCPUs (Intel Xeon)."]}